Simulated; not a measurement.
{"formula": "Ti6GaGe", "space_group": "P-6m2", "property": "magnetic ground state among collinear orders", "method": {"name": "r²SCAN", "program": "dft", "known_error": "On metals with no moment on V to Ni or in an f shell in our tests, it told rightly whether a magnet has a net moment or is an antiferromagnet in 4 of 7, gave moments to 7 of 18 that have no magnetic order, and made weak magnets' moments several times too large. Its competing phases and elements may have used any of our builds. Put on one zero, their energies agreed within 0.13 meV per atom in nine of ten, but about one magnetic run in fifty ended in another state."}, "values": {"magnetic_order": "none", "kind_of_order_is_decided_in_this_method": true, "net_moment_μB_per_formula_unit": 0.0}, "structure": {"cell": {"a": 5.676, "c": 4.597}, "sites": [["Ti", "3j", 0.4957, 0.5043, 0], ["Ti", "3k", 0.8368, 0.1632, 0.5], ["Ga", "1a", 0, 0, 0], ["Ge", "1d", "1/3", "2/3", 0.5]], "relaxed_in": "r²SCAN", "starting_structure": "a calculated one from the Alexandria database"}, "ground_state": {"method": "r²SCAN", "program": "dft", "energy_above_hull_meV_per_atom": 28}, "notes_on_the_results": {"notes": ["No lower state came from starting with parallel or opposed spins."]}}